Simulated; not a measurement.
{"formula": "C4H14N2O10Te2V2", "space_group": "P-1", "property": "Bader charges", "method": {"name": "r²SCAN+U+rVV10 (U = 1 eV on V), with Bader's analysis of the density", "program": "our DFT code", "known_error": "In our tests on over 100 crystals, our DFT code's and VASP's mean charges of an element differed by 0.01 e in the median, and by about 0.3 e at most, in perchlorates, where our DFT code's match a calculation with all the electrons."}, "notes": ["Sites are numbered by element in the order of the structure's list, and are given only where an element's atoms differ by 0.05 e or more.", "A Bader charge is not an oxidation state: in a salt it's usually smaller, and in an alloy it also counts how the atoms share the space.", "Our own script averages the atoms' charges, and gives any maximum of the density on a bond between two like atoms of a non-metal or metalloid to those atoms.", "The values leave out spin–orbit coupling.", "The remaining notes are on the crystal's structure and ground state.", "In our tests on oxides, the gap in r²SCAN with a U missed measured ones by 0.5 eV on average, and was about as often too wide as too narrow."], "values": {"mean_charges_e": {"N": -1.16, "H": 0.24, "V": 2.27, "C": 0.17, "O": -1.11, "Te": 2.45}, "charges_of_unlike_sites_e": {"H1": 0.5, "H2": 0.52, "H3": 0.49, "H4": 0.03, "H5": 0.02, "H6": 0.05, "H7": 0.04, "C1": 0.02, "C2": 0.32, "O1": -1.16, "O2": -0.95, "O3": -1.05, "O4": -1.21, "O5": -1.19}, "mean_basin_volumes_Å3": {"N": 13.0, "H": 4.5, "V": 7.5, "C": 7.8, "O": 16.0, "Te": 17.0}}, "structure": {"cell": {"a": 5.602, "b": 6.364, "c": 9.428, "alpha": 84.09, "beta": 84.74, "gamma": 80.18}, "sites": [["N", "2i", 0.2008, 0.1706, 0.1644], ["H", "2i", 0.1192, 0.1401, 0.0764], ["H", "2i", 0.0819, 0.286, 0.2183], ["H", "2i", 0.2311, 0.0328, 0.2316], ["H", "2i", 0.2372, 0.4906, 0.9735], ["H", "2i", 0.3305, 0.5858, 0.1255], ["H", "2i", 0.4601, 0.7614, 0.7945], ["H", "2i", 0.4691, 0.8628, 0.9601], ["V", "2i", 0.1738, 0.2556, 0.7139], ["C", "2i", 0.3861, 0.4736, 0.0435], ["C", "2i", 0.4323, 0.2479, 0.114], ["O", "2i", 0.0319, 0.8283, 0.3905], ["O", "2i", 0.1218, 0.1526, 0.877], ["O", "2i", 0.1414, 0.5246, 0.7102], ["O", "2i", 0.3433, 0.4543, 0.4263], ["O", "2i", 0.4845, 0.1515, 0.6556], ["Te", "2i", 0.3226, 0.7194, 0.5063]], "relaxed_in": "r²SCAN+U+rVV10 (U = 1 eV on V)", "starting_structure": "a measured one from the Crystallography Open Database"}, "ground_state": {"method": "r²SCAN+U+rVV10", "program": "our DFT code", "energy_above_hull_meV_per_atom": 170, "magnetic_order": "none"}, "run_times": {"this_property": ["Our DFT code, r²SCAN+U+rVV10 single point with Bader charges (34 atoms, 120 k-points): 29 s on 16 vCPUs (AMD EPYC)."]}}